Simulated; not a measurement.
{"formula": "Cu2Cr3TiS8", "space_group": "R-3m", "property": "orbital make-up of the electronic states", "method": {"name": "r²SCAN, with Löwdin's projections of the states", "program": "our DFT code", "known_error": "In our tests on 61 crystals, our DFT code and VASP agreed within 0.05 eV on a centre and 1 point on a share nine times in ten, but another choice of orbitals often changes a share by 10 to 60% of itself, and typically moves a centre by 0.1 eV, or by 0.3 for an early metal's d and 0.7 for a metal's p."}, "notes": ["Our DFT code projects the states on free atoms' orbitals, made orthogonal by Löwdin's method, and our own script averages over energy, so counts and shares are approximate.", "A shell's centre is the mean energy of the middle 80% of its filled states, over all its element's atoms, and its marks are the means around their 10% and 90% points. Its count includes its share of the bonds, so a formally empty shell has one too.", "Energies are from the Fermi level, and states are counted down to −12 eV, or −17 for Cr 3d, Ti 3d and S 3p. A shell may have gaps between its marks, so its centre is a mean and needn't be a level. Weight in a distant band can pull a mark far out, and the centre too.", "Densities of states are of both spins, and are converged to about 5%, except beside narrow peaks and in dips. Those at the Fermi level are averaged over about 0.1 eV, so beside a steep edge they take in its tail.", "The rest of the states lies in shells that aren't named, such as most elements' outer s, or in no orbital, as between the atoms. Most metals' empty p shells aren't projected on, so their neighbours' counts and shares take in part of that weight.", "The remaining notes are on the crystal's structure and ground state.", "Without a U, r²SCAN can turn an insulating sulfide or selenide with moments into a metal, as r²SCAN did GaV₄S₈ in our tests, though most such metals had no gap in HSE06 either.", "r²SCAN can give a metal moments that are too large, or that the real one lacks, and can choose the wrong order."], "values": {"filled_shells": {"Cu 3d": {"electrons_per_atom": 9.6, "centre_eV": -2.19, "lower_mark_eV": -4.0, "upper_mark_eV": -0.9}, "Cr 3d": {"electrons_per_atom": 4.7, "centre_eV": -2.32, "lower_mark_eV": -5.6, "upper_mark_eV": -0.8}, "Ti 3d": {"electrons_per_atom": 2.6, "centre_eV": -3.23, "lower_mark_eV": null, "upper_mark_eV": -1.0}, "S 3p": {"electrons_per_atom": 4.7, "centre_eV": -3.41, "lower_mark_eV": -5.4, "upper_mark_eV": -1.0}}, "states_at_the_fermi_level_per_eV_per_atom": 0.36, "mean_states_per_eV_per_atom_in_ranges_from_the_fermi_level": {"−1.5 to 0 eV": 0.85, "−0.3 to 0 eV": 0.39, "0 to 0.3 eV": 0.22, "0 to 1.5 eV": 0.31}, "shares_at_the_fermi_level_percent": {"S 3p": 54, "Cr 3d": 20, "Cu 3d": 19, "Ti 3d": 4, "the rest": 3}, "states_at_the_fermi_level_per_eV_per_atom_of_its_element": {"Cu 3d": 0.47, "Cr 3d": 0.34, "Ti 3d": 0.19, "S 3p": 0.35}}, "structure": {"cell": {"a": 7.054, "c": 16.823}, "sites": [["Cu", "6c", 0, 0, 0.3755], ["Cr", "9d", 0.5, 0, 0.5], ["Ti", "3a", 0, 0, 0], ["S", "6c", 0, 0, 0.2418], ["S", "18h", 0.159, 0.841, 0.0864]], "relaxed_in": "r²SCAN", "starting_structure": "a calculated one, made by putting other elements into a structure from the Materials Project or the Crystallography Open Database and relaxing it with the learned potential PET-OMat"}, "ground_state": {"method": "r²SCAN", "program": "our DFT code", "energy_above_hull_meV_per_atom": 2, "magnetic_order": "ferromagnetic"}, "notes_on_the_results": {"notes": ["Part of Ti 3d lies far down, among the s bands, which pull its lower mark down to −8.2 eV, so that isn't given as a value.", "Within 1.5 eV of the Fermi level the density of states, per eV and atom and averaged over about 0.1 eV, is highest (1.57) at −1.35 eV. It stays above half of that from −2.48 to −0.78 eV, which reaches beyond those 1.5 eV. Within 1.5 eV of the Fermi level it is lowest (0.014) at +0.50 eV."]}, "run_times": {"this_property": ["Our DFT code, r²SCAN single point with density of states (14 atoms, 6×6×6 k-mesh, 12×12×12 k-mesh for the density of states, spin-polarised): 52 s on 16 vCPUs (AMD EPYC)."]}}